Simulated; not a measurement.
{"formula": "Bi2Te2O5(TeO3)2", "space_group": "P2_1/c", "property": "point defect", "of": {"defect": "F on O's site", "site": ["O", "4e", 0.0637, 0.6466, 0.3444]}, "method": {"name": "r²SCAN supercell at one k-point, searched from several starting structures in PBEsol, corrected for its size, and set against HSE06's band edges", "program": "VASP 6.6.1, with our DFT code for the band edges and the permittivity, and pydefect 0.10.1 for the correction", "known_error": "Twenty donors' levels were 0.15 eV from measured ones on average, but the seven deeper than 0.1 eV were 0.4 off and the worst 1.4; formation energies were 0.5 eV off for Schottky and Frenkel pairs, nearly all in halides, and a like calculation of neutral oxygen vacancies was 0.8 eV off."}, "notes": ["Only the nearest neighbours are listed, so longer bonds may be left out. In such a compound of Bi, HSE06's gap may be too wide as well as too narrow, and the levels' depths err with it. The edges' error also passes into the formation energies of charged states, and of those with a shallow or localised carrier.", "The remaining notes are on the crystal's structure and ground state.", "Without spin–orbit coupling, the gap in r²SCAN of a compound of Pb, Bi or Po can be far wider than the real one, as it is in PbTe and Bi₂Te₃.", "With spin–orbit coupling a gap in r²SCAN is usually too narrow, so it needn't be nearer the real one than the gap without."], "caution": "The crystal's structure or ground state is in some doubt; see the notes after the results.", "structure": {"cell": {"a": 7.019, "b": 8.015, "c": 19.64, "beta": 105.76}, "sites": [["Bi", "4e", 0.143, 0.1183, 0.0778], ["Bi", "4e", 0.347, 0.6106, 0.915], ["Te", "4e", 0.0351, 0.1643, 0.2542], ["Te", "4e", 0.1827, 0.6431, 0.0722], ["Te", "4e", 0.3395, 0.1197, 0.926], ["Te", "4e", 0.4874, 0.0846, 0.7424], ["O", "4e", 0.0571, 0.6762, 0.9702], ["O", "4e", 0.0637, 0.6466, 0.3444], ["O", "4e", 0.0991, 0.0717, 0.958], ["O", "4e", 0.2062, 0.5226, 0.7666], ["O", "4e", 0.2077, 0.154, 0.7493], ["O", "4e", 0.2439, 0.169, 0.3925], ["O", "4e", 0.321, 0.6544, 0.5836], ["O", "4e", 0.3673, 0.519, 0.0373], ["O", "4e", 0.3856, 0.6033, 0.1885], ["O", "4e", 0.4616, 0.1724, 0.0218], ["O", "4e", 0.4765, 0.224, 0.6649]], "relaxed_in": "r²SCAN", "starting_structure": "a measured one from the Crystallography Open Database"}, "values": {"host_band_gap_eV": 4.07, "stable_charges": [1, -1], "transition_levels": [{"charges": "+1/-1", "above_valence_band_eV": 2.7, "below_conduction_band_eV": 1.37}], "formation_energy_with_fermi_level_at_valence_band_top_eV": {"+1": -1.82, "-1": 3.58}, "formation_energy_with_fermi_level_in_mid_gap_eV": 0.21, "growth_for_these_energies": {"favours_the_defect": "most", "chemical_potentials_from_elements_at_0_K_eV": {"F": -3.09, "O": -1.59}, "in_equilibrium_with": ["elemental Te", "solid TeO₂ from the Materials Project", "solid Bi(TeO₃)F (structure by analogy)"]}}, "ground_state": {"method": "r²SCAN", "program": "our DFT code", "energy_above_hull_meV_per_atom": 0, "magnetic_order": "none"}, "notes_on_the_results": {"notes": ["Charges from +1 to −1 were calculated, in a supercell of 136 atoms whose images lie 10.7 Å apart. There, at one mean-value k-point, away from Γ, VASP relaxed ten defect structures with PBEsol, and then, with r²SCAN, the best at each charge that the defect held. A relaxation stops, often at its first step in the second functional, once it is predicted to gain under 4 meV more in the first or 8 meV in the second, and that gain is counted. One that runs out of steps may have up to 50 meV left. The size correction (after Kumagai and Oba) uses a static permittivity of 25 to 30 by axis. Of three sites it is on the one that is lowest at a charge of +1, by 0.08 and 0.42 eV in PBEsol. Its other charges were started only there, and on another site its levels may differ. Of the eleven sites that O has, only three were calculated.", "Aligned by the mean electrostatic potential, HSE06's valence-band top lies 0.50 eV below r²SCAN's, and its conduction-band bottom 0.27 eV above r²SCAN's, whose gap is 3.30 eV with the supercell's settings. These values leave out spin–orbit coupling, which narrows the ground state's gap by 0.27 eV. Unless it is said below, a deep level stays put while those edges move, so its depth changes by that edge's shift.", "The level (+1/−1) takes more than one electron at once (negative U), and there the charge 0 lies 0.40 eV higher with its electron self-trapped (and its self-interaction taken out).", "At a charge of +1, it has 1 Te at 2.08 Å, where O had 1 Te at 1.88 Å and 1 Bi at 2.39 Å (of which 1 Bi is now 2.65 Å away). At a charge of −1, it has 1 Bi at 2.28 Å, 1 Te at 2.34 Å and 1 O at 2.78 Å, where O had 1 Te at 1.88 Å, 1 Bi at 2.39 Å and 1 O at 2.86 Å (of which 1 Bi is now 2.90 Å away), and lies 0.8 Å off the site.", "The following capture's numbers are only for information, and aren't settled, since one of its two states is never stable. At a charge of 0 the defect can capture a hole from the valence-band top, which frees 3.10 eV. The atoms then move, by 7.1 amu^½ Å in mass-weighted distance, and give 2.03 eV to phonons, so the emission peaks at 1.07 eV. Of that relaxation, 0.19 eV is the correction for the cell's size, mostly for the ions' polarisation beyond it. The motion and its forces are only those within the cell. By the forces that set off that motion, the phonons' mean energy is 38 meV, and so the Huang–Rhys factor is 53. That makes the band 0.66 eV wide at half its height in the cold, and 0.83 eV at 300 K. The two states' parabolas cross 0.14 eV up, which is the classical barrier to capture without light. Any error in HSE06's gap passes into these energies. This capture is at the level (+1/0), 3.10 eV above the valence-band top and 0.97 eV below the conduction-band bottom. That isn't among the levels above, since the state at a charge of 0 misses being stable by 0.40 eV where it comes nearest. In that state the electron traps itself. 43% of its orbital is on one Te, with 36% in all on two O nearby. The Te's 3 bonds to O, of 1.86 to 2.16 Å, change by between −0.05 and +0.17 Å, and its bond to F, of 2.08 Å, lengthens by 0.20 Å. At one O, the angle between its two bonds closes from 136° to 115°.", "With the Fermi level at the valence-band top, the formation energy is 1.28 eV at a charge of 0. By these runs that charge is never stable.", "F₂ and O₂ are taken as no richer than at 1000 K and 1 bar, and all else is at 0 K. With the Fermi level less than 1.82 eV above the valence-band top, or less than 0.49 eV below the conduction-band bottom, its energy is below zero, so it would form until it had pushed the Fermi level back.", "The remaining notes are on the crystal's structure and ground state.", "The ground state's band edges weren't searched for again with spin–orbit coupling, so its gap with that may be too wide."]}, "run_times": {"this_property": ["Our DFT code, r²SCAN single point (68 atoms, 12 k-points): 15 s on 16 vCPUs (AMD EPYC).", "Our DFT code, HSE06 single point with band energies (68 atoms, 4 k-points, bands at 3 k-points): 6.6 min on 32 vCPUs (AMD EPYC).", "Our DFT code, r²SCAN single point with band energies (68 atoms, 24 k-points, bands at 4 k-points): 29 s on 16 vCPUs (AMD EPYC).", "Our DFT code, r²SCAN DFPT Γ-point phonons, permittivity and Born charges with their ground state (68 atoms, 12 k-points, further k-points of its own for the field's response): 11 min on 16 vCPUs (AMD EPYC).", "Our DFT code, r²SCAN DFPT Γ-point phonons with their ground state (68 atoms, 40 k-points): 42 min on 16 vCPUs (AMD EPYC).", "pydefect, finite-size charge corrections, 13 runs: 2 to 7 s each on 4 vCPUs (AMD EPYC), summing to 51 s.", "Its runs, timed or not, include those on the perfect crystal, and any on an element, but not those behind its hull of competing phases."]}}